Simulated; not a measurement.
{"material": "amorphous SiO₂/largely crystalline HfO₂ with an oxide layer of 75% Mo and 25% V", "family": "dipole layers between amorphous silica and largely crystalline hafnia", "design": {"dopant": "V", "codopant": "Mo", "share": 75}, "added_cations_1e14_per_cm2": {"Mo": 5.44, "V": 1.81}, "method": "Learned potentials made this structure. NEP89 quenched the two films, and PET-MAD relaxed them, and then, with every mass set to 25 u, melted the middle of the stack at 5000 K, held it at 3200 K for 4.5 ps, cooled it to 1400 K in 9 ps and then to 100 K, and relaxed it. r²SCAN at 500 eV (PAW, Γ point, dipole correction) then relaxed it for up to 12 steps, towards 0.12 eV/Å. Atoms tagged 0 stayed where the potentials put them, and those tagged 2 moved as one body. The undoped stacks' and crystalline oxides' values were calculated beforehand in the DFT code, with the same PAW files. A threshold shift is the vacuum step of a blank, which is the same stack with a layer of HfO₂, less this stack's.", "check_against_measurements": "This method missed its check: for six elements, differences between mean shifts were 0.32 V off, where 0.25 was allowed and predicting no change gives 0.44. That supports a large change's direction, and not its size. The other quantities are unchecked. No measured shift was compared for Mo. No measured shift was compared for V.", "limits": "There is no silicon channel, gate metal or fixed charge, and the layer was put at the interface by hand. The potentials have no explicit long-range electrostatics. PET-MAD's energies favour large dipoles more than r²SCAN's do, so it probably exaggerates differences between layers. The slab's free faces can set its gap. The melt's height is fixed by an assumed volume for each oxide, which the added thickness mostly repeats.", "note": "This is one small glass. Its step scatters from glass to glass by 0.6 to 1.2 V, depending on the layer, so only the mean of many is a prediction. A state's shares are as the DFT code divides it among the atoms, and another division would give other shares.", "zero_of_the_shifts": "The blank only adds HfO₂ to HfO₂, which should shift nothing, yet its vacuum step lies 0.26 ± 0.05 V from that of the stack with no layer, for an unknown cause. So the zero of these shifts is unsure by about that much, and those from the blank were mostly more negative than the measured ones. This layer's mean shift is negative from the blank and positive from the stack with no layer, so the calculation doesn't show which way it moves a threshold.", "threshold_shift_of_all_cells_V": {"mean": -0.216, "standard_error": 0.086, "cells": 121, "mean_from_the_stack_with_no_layer": 0.033}, "r2SCAN": {"vacuum_step_hafnia_less_silica_eV": -2.36, "slab_gap_eV": 1.637, "highest_filled_state_shares": {"Si": 0.02, "O": 0.96, "Hf": 0.01, "V": 0.0, "Mo": 0.01}, "lowest_empty_state_shares": {"Si": 0.0, "O": 0.27, "Hf": 0.03, "V": 0.65, "Mo": 0.05}, "threshold_shift_V": 1.739, "largest_force_left_eV_per_angstrom": 0.269, "dopants": {"Mo": {"effective_coordination_number": 3.92, "oxygen_bond_angstrom": 1.786, "share_of_its_oxygens_on_Si": 0.12, "share_of_its_oxygens_on_Hf": 0.52}, "V": {"effective_coordination_number": 4.02, "oxygen_bond_angstrom": 1.751, "share_of_its_oxygens_on_Si": 0.0, "share_of_its_oxygens_on_Hf": 0.7}}, "Si_O_Si_bridges": 45, "oxygens_on_one_Si": 6, "O_O_bonds": 0}, "structure_from_the_learned_potentials": {"cell_angstrom": [10.5, 10.5, 31.0], "elements": "Si O O Si Si O O O O Si O O O Si O Si O Si O O O O Si O Si Si Si Si O O Si O O O Si Si Si Si O O O O Si O O O Si O O O O O O O O Si O O O O O O O O O Si O Si O Si O Si O O O Hf O O Hf O Hf Hf Hf O O Hf Hf O Hf O O O Hf O Hf O O O O O Hf Hf O O Hf O Hf O O O O O O Hf Hf O O Hf O O O O O Hf O Hf O O O Hf O Hf O O O Hf Hf O O Hf O O O O O O O O V O O O Mo V O O O O O O O Mo O O O O O O Mo Mo Mo O Mo O O", "tags": "0111101011101010110111000111001100110100100001010011111111011110001000012122112121212112222112111121222122111121111221221211222222122112121121211111111111111111111111111111111", "positions_angstrom": [[6.169, 8.598, 8.64], [0.585, 0.174, 11.692], [9.628, 3.161, 9.936], [9.81, 10.023, 10.998], [8.199, 5.433, 13.636], [3.147, 6.063, 6.881], [2.785, 5.277, 11.173], [7.966, 6.501, 6.138], [5.423, 8.139, 9.988], [8.103, 7.952, 12.258], [0.257, 3.059, 12.247], [3.481, 0.656, 8.301], [5.296, 5.938, 11.38], [1.668, 5.991, 7.571], [6.511, 8.142, 12.417], [1.436, 3.488, 6.272], [2.153, 9.47, 13.299], [1.815, 0.437, 12.702], [7.749, 8.847, 8.832], [6.591, 5.432, 13.824], [5.046, 1.156, 10.31], [2.26, 6.821, 13.808], [9.06, 3.06, 6.618], [9.16, 4.525, 7.262], [2.323, 1.757, 8.488], [9.895, 4.048, 11.294], [4.181, 4.88, 11.888], [1.589, 6.202, 10.606], [2.502, 4.258, 5.259], [5.231, 5.897, 5.481], [8.87, 7.899, 9.5], [8.683, 4.558, 12.304], [0.892, 1.212, 9.01], [1.892, 6.64, 9.051], [5.319, 7.558, 11.491], [0.602, 2.848, 13.813], [6.396, 6.218, 6.625], [2.46, 7.99, 12.729], [6.425, 4.864, 7.562], [9.197, 1.808, 7.651], [9.055, 9.411, 17.078], [5.918, 7.503, 7.481], [6.14, 3.351, 6.985], [2.119, 2.193, 6.936], [5.834, 2.175, 8.055], [2.928, 2.708, 9.662], [3.899, 4.96, 5.908], [3.98, 8.045, 12.214], [10.445, 3.09, 5.677], [4.702, 3.563, 6.236], [1.406, 4.169, 14.263], [2.973, 1.164, 11.844], [0.222, 5.355, 10.787], [1.436, 1.464, 13.897], [8.689, 6.979, 13.412], [3.856, 2.098, 10.89], [4.592, 3.371, 11.512], [9.088, 0.659, 10.088], [7.493, 2.953, 6.103], [1.521, 7.579, 11.464], [8.294, 7.189, 10.831], [10.123, 8.824, 9.928], [6.185, 5.313, 18.881], [9.209, 6.753, 8.469], [0.376, 6.528, 6.65], [5.028, 0.92, 8.719], [8.841, 9.396, 12.155], [9.854, 1.72, 9.133], [5.696, 10.062, 8.219], [9.309, 6.097, 7.02], [1.32, 4.409, 7.632], [1.852, 5.642, 14.829], [7.389, 10.188, 23.923], [5.964, 0.261, 21.501], [2.135, 2.453, 25.689], [5.639, 3.824, 24.214], [7.143, 5.365, 21.311], [6.408, 3.503, 15.726], [3.891, 6.408, 25.316], [2.352, 8.858, 22.062], [2.138, 3.823, 24.216], [3.612, 3.201, 21.339], [9.138, 9.074, 24.216], [1.928, 3.95, 22.134], [5.641, 5.262, 25.74], [7.117, 1.784, 21.708], [0.306, 8.229, 21.439], [7.387, 7.662, 23.732], [0.391, 6.409, 25.316], [0.386, 7.661, 23.732], [9.138, 7.704, 25.69], [0.338, 2.894, 20.169], [0.289, 4.884, 21.034], [5.64, 0.013, 25.739], [5.154, 4.927, 15.077], [5.65, 8.142, 21.899], [9.595, 6.505, 21.486], [9.485, 3.787, 22.13], [2.136, 7.703, 25.692], [9.893, 1.078, 18.642], [2.138, 9.073, 24.218], [7.39, 6.409, 25.316], [3.883, 7.661, 23.733], [1.692, 6.592, 21.139], [0.389, 1.16, 25.314], [0.388, 10.187, 23.926], [0.308, 1.721, 21.734], [8.991, 8.868, 22.156], [8.941, 1.164, 21.564], [4.756, 2.778, 19.688], [0.385, 2.411, 23.73], [9.814, 4.934, 19.196], [7.376, 3.037, 20.045], [9.163, 2.988, 19.023], [2.642, 10.187, 20.46], [9.138, 0.012, 25.74], [3.882, 2.411, 23.73], [7.748, 7.311, 21.692], [0.39, 4.938, 23.927], [2.139, 0.012, 25.74], [2.603, 1.487, 21.346], [5.636, 2.454, 25.685], [4.507, 5.317, 21.019], [9.901, 5.535, 16.993], [2.141, 5.261, 25.741], [3.889, 1.16, 25.314], [9.136, 2.454, 25.686], [3.889, 4.937, 23.926], [5.636, 7.704, 25.688], [9.139, 3.825, 24.214], [2.569, 4.16, 19.59], [7.389, 1.16, 25.313], [3.888, 10.187, 23.926], [8.966, 3.725, 17.182], [0.677, 10.334, 21.056], [5.638, 9.075, 24.215], [3.67, 7.137, 21.619], [7.384, 2.413, 23.729], [1.773, 9.354, 18.866], [5.819, 9.302, 20.088], [9.14, 5.263, 25.74], [8.265, 6.822, 17.392], [7.39, 4.94, 23.924], [4.043, 3.526, 17.307], [3.489, 6.311, 18.346], [7.281, 1.552, 14.36], [0.536, 6.203, 15.566], [1.161, 4.246, 17.276], [6.09, 4.502, 20.421], [5.112, 1.098, 16.935], [4.429, 0.175, 19.377], [4.526, 0.834, 14.182], [5.829, 0.647, 15.231], [4.225, 1.641, 18.36], [3.852, 8.334, 20.027], [2.627, 1.528, 18.326], [9.854, 8.591, 19.632], [0.848, 6.91, 18.012], [7.468, 10.282, 19.285], [3.125, 5.407, 15.853], [9.773, 2.519, 14.73], [2.784, 4.612, 17.876], [5.737, 6.346, 16.447], [5.802, 8.502, 17.973], [2.745, 8.336, 16.511], [8.746, 4.838, 15.071], [7.117, 7.636, 19.837], [4.029, 4.815, 13.487], [6.569, 6.928, 17.894], [9.131, 9.948, 18.668], [2.351, 7.824, 18.052], [5.621, 3.332, 22.043], [8.112, 2.747, 15.576], [6.211, 9.508, 15.263], [7.947, 1.587, 16.842]]}, "structure_after_r2SCAN": {"cell_angstrom": [10.5, 10.5, 31.0], "elements": "Si O O Si Si O O O O Si O O O Si O Si O Si O O O O Si O Si Si Si Si O O Si O O O Si Si Si Si O O O O Si O O O Si O O O O O O O O Si O O O O O O O O O Si O Si O Si O Si O O O Hf O O Hf O Hf Hf Hf O O Hf Hf O Hf O O O Hf O Hf O O O O O Hf Hf O O Hf O Hf O O O O O O Hf Hf O O Hf O O O O O Hf O Hf O O O Hf O Hf O O O Hf Hf O O Hf O O O O O O O O V O O O Mo V O O O O O O O Mo O O O O O O Mo Mo Mo O Mo O O", "tags": "0111101011101010110111000111001100110100100001010011111111011110001000012122112121212112222112111121222122111121111221221211222222122112121121211111111111111111111111111111111", "positions_angstrom": [[6.169, 8.598, 8.64], [0.615, 0.198, 11.686], [9.694, 3.145, 9.983], [9.845, 10.04, 10.982], [8.332, 5.474, 13.61], [3.147, 6.063, 6.881], [2.866, 5.337, 11.208], [7.966, 6.501, 6.138], [5.45, 8.15, 10.004], [8.183, 7.968, 12.253], [0.391, 3.114, 12.313], [3.481, 0.656, 8.301], [5.404, 5.924, 11.362], [1.668, 5.991, 7.571], [6.59, 8.129, 12.428], [1.436, 3.488, 6.272], [2.242, 9.47, 13.258], [1.88, 0.417, 12.655], [7.749, 8.847, 8.832], [6.731, 5.515, 13.798], [5.084, 1.194, 10.301], [2.289, 6.834, 13.784], [9.06, 3.06, 6.618], [9.16, 4.525, 7.262], [2.323, 1.757, 8.488], [9.998, 4.042, 11.316], [4.261, 4.918, 11.917], [1.653, 6.218, 10.608], [2.502, 4.258, 5.259], [5.231, 5.897, 5.481], [8.89, 7.916, 9.483], [8.794, 4.563, 12.32], [0.892, 1.212, 9.01], [1.892, 6.64, 9.051], [5.404, 7.543, 11.493], [0.869, 2.865, 13.831], [6.396, 6.218, 6.625], [2.534, 7.986, 12.702], [6.425, 4.864, 7.562], [9.197, 1.808, 7.651], [9.645, 9.622, 17.055], [5.918, 7.503, 7.481], [6.14, 3.351, 6.985], [2.119, 2.193, 6.936], [5.834, 2.175, 8.055], [2.945, 2.718, 9.654], [3.899, 4.96, 5.908], [4.065, 8.001, 12.238], [10.445, 3.09, 5.677], [4.702, 3.563, 6.236], [1.764, 4.116, 14.279], [3.035, 1.128, 11.799], [0.305, 5.352, 10.807], [1.59, 1.43, 13.886], [8.824, 7.014, 13.399], [3.886, 2.121, 10.877], [4.578, 3.382, 11.564], [9.089, 0.669, 10.097], [7.493, 2.953, 6.103], [1.584, 7.609, 11.442], [8.356, 7.202, 10.831], [10.146, 8.849, 9.902], [6.488, 5.673, 18.962], [9.209, 6.753, 8.469], [0.376, 6.528, 6.65], [5.028, 0.92, 8.719], [8.901, 9.415, 12.156], [9.854, 1.72, 9.133], [5.696, 10.062, 8.219], [9.309, 6.097, 7.02], [1.32, 4.409, 7.632], [2.058, 5.632, 14.812], [7.909, 10.465, 23.971], [6.618, 0.626, 21.506], [2.656, 2.73, 25.736], [6.16, 4.101, 24.261], [7.611, 5.721, 21.356], [6.481, 3.549, 15.77], [4.411, 6.685, 25.364], [2.803, 9.197, 22.107], [2.659, 4.1, 24.263], [4.113, 3.498, 21.432], [9.659, 9.351, 24.264], [2.381, 4.175, 22.187], [6.162, 5.54, 25.787], [7.689, 2.171, 21.74], [0.813, 8.572, 21.453], [7.908, 7.939, 23.779], [0.911, 6.686, 25.364], [0.906, 7.938, 23.779], [9.659, 7.981, 25.737], [0.923, 3.218, 20.166], [0.802, 5.218, 21.049], [6.161, 0.29, 25.786], [5.37, 5.05, 15.094], [6.228, 8.54, 22.017], [10.107, 6.837, 21.49], [10.009, 4.077, 22.159], [2.656, 7.98, 25.739], [10.343, 1.4, 18.5], [2.658, 9.35, 24.265], [7.911, 6.686, 25.363], [4.404, 7.938, 23.78], [2.198, 6.906, 21.202], [0.91, 1.437, 25.361], [0.909, 10.464, 23.973], [0.916, 2.068, 21.723], [9.52, 9.209, 22.2], [9.497, 1.664, 21.199], [5.142, 3.16, 19.744], [0.906, 2.688, 23.777], [10.196, 5.185, 19.277], [7.745, 3.418, 20.085], [9.624, 3.196, 19.2], [3.141, 10.543, 20.316], [9.659, 0.289, 25.787], [4.403, 2.688, 23.778], [8.249, 7.656, 21.703], [0.911, 5.215, 23.974], [2.66, 0.289, 25.788], [3.137, 1.757, 21.436], [6.157, 2.731, 25.732], [4.966, 5.646, 21.141], [10.121, 5.663, 17.112], [2.662, 5.538, 25.788], [4.41, 1.437, 25.362], [9.657, 2.731, 25.733], [4.41, 5.214, 23.973], [6.157, 7.981, 25.735], [9.66, 4.102, 24.261], [2.954, 4.663, 19.682], [7.91, 1.438, 25.36], [4.409, 10.464, 23.974], [9.202, 3.855, 17.338], [1.202, 10.686, 20.971], [6.159, 9.352, 24.262], [4.134, 7.53, 21.676], [7.905, 2.69, 23.776], [2.338, 9.537, 18.731], [6.352, 9.644, 20.145], [9.661, 5.54, 25.787], [8.56, 7.044, 17.361], [7.91, 5.217, 23.971], [4.29, 3.792, 17.473], [3.688, 6.782, 18.194], [7.604, 2.067, 14.164], [0.699, 6.056, 15.57], [1.459, 4.406, 17.445], [6.528, 4.857, 20.496], [5.186, 1.425, 16.932], [5.027, 0.576, 19.436], [4.712, 1.805, 14.162], [5.996, 1.402, 15.175], [4.577, 1.981, 18.448], [4.42, 8.8, 20.216], [2.984, 1.679, 18.667], [10.357, 8.929, 19.656], [0.962, 7.19, 17.898], [7.959, 10.541, 19.166], [3.32, 5.583, 15.884], [10.133, 2.632, 14.899], [3.054, 4.942, 17.925], [6.029, 6.518, 16.456], [6.174, 8.771, 17.97], [2.688, 8.598, 16.105], [8.833, 4.892, 15.073], [7.562, 7.954, 19.868], [4.183, 4.956, 13.527], [6.868, 7.181, 17.863], [9.637, 10.244, 18.616], [2.461, 8.087, 17.684], [6.124, 3.647, 22.105], [8.439, 2.927, 15.554], [6.28, 10.25, 15.004], [8.072, 1.699, 16.71]]}, "run_times": ["melt and quench of 2 cells with the learned potential PET-MAD, 64 runs (175 atoms): 3,344 to 6,126 s each on 4 vCPUs (AMD EPYC, Intel Xeon).", "r²SCAN relaxation, 128 runs (175 atoms): 108 to 1,922 s each on 16 vCPUs (AMD EPYC, Intel Xeon).", "HSE06 single point, 3 runs (175 atoms): 608 to 1,364 s each on 16 vCPUs (AMD EPYC, Intel Xeon)."]}